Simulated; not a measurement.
{"formula": "Fe4Te3Se", "space_group": "Imm2", "property": "orbital make-up of the electronic states", "method": {"name": "r²SCAN+rVV10, with Löwdin's projections of the states", "program": "our DFT code", "known_error": "In our tests on 61 crystals, our DFT code and VASP agreed within 0.05 eV on a centre and 1 point on a share nine times in ten, but another choice of orbitals often changes a share by 10 to 60% of itself, and typically moves a centre by 0.1 eV, or by 0.3 for an early metal's d and 0.7 for a metal's p."}, "notes": ["Our DFT code projects the states on free atoms' orbitals, made orthogonal by Löwdin's method, and our own script averages over energy, so counts and shares are approximate.", "A shell's centre is the mean energy of the middle 80% of its filled states, over all its element's atoms, and its marks are the means around their 10% and 90% points. Its count includes its share of the bonds, so a formally empty shell has one too.", "Energies are from the Fermi level, and states are counted down to −12 eV, or −17 for Te 5s, Te 5p and Se 4p. A shell may have gaps between its marks, so its centre is a mean and needn't be a level. Weight in a distant band can pull a mark far out, and the centre too.", "Densities of states are of both spins, and are converged to about 5%, except beside narrow peaks and in dips. Those at the Fermi level are averaged over about 0.1 eV, so beside a steep edge they take in its tail.", "The rest of the states lies in shells that aren't named, such as most elements' outer s, or in no orbital, as between the atoms. Most metals' empty p shells aren't projected on, so their neighbours' counts and shares take in part of that weight.", "These states are calculated without spin–orbit coupling, which would split Se 4p and Te 5p.", "The remaining notes are on the crystal's structure and ground state.", "In square sheets of Fe in tetrahedra, r²SCAN gives moments that are too large, and often a gap. Real crystals with such sheets are mostly metals, with smaller moments or, as in FeSe and LiFeAs, no magnetic order.", "r²SCAN+rVV10 can give a metal moments that are too large, or that the real one lacks, and can choose the wrong order."], "values": {"filled_shells": {"Fe 3d": {"electrons_per_atom": 6.6, "centre_eV": -3.38, "lower_mark_eV": -5.1, "upper_mark_eV": -1.1}, "Te 5s": {"electrons_per_atom": 1.9, "centre_eV": -11.71, "lower_mark_eV": -12.4, "upper_mark_eV": -7.5}, "Te 5p": {"electrons_per_atom": 4.5, "centre_eV": -3.26, "lower_mark_eV": -5.5, "upper_mark_eV": -1.1}, "Se 4p": {"electrons_per_atom": 4.7, "centre_eV": -4.1, "lower_mark_eV": -5.7, "upper_mark_eV": -1.7}}, "states_at_the_fermi_level_per_eV_per_atom": 0.11, "mean_states_per_eV_per_atom_in_ranges_from_the_fermi_level": {"−1.5 to 0 eV": 0.56, "−0.3 to 0 eV": 0.25, "0 to 0.3 eV": 0.31, "0 to 1.5 eV": 0.93}, "shares_at_the_fermi_level_percent": {"Fe 3d": 52, "Te 5p": 38, "Se 4p": 3, "Te 5s": 1, "the rest": 6}, "states_at_the_fermi_level_per_eV_per_atom_of_its_element": {"Fe 3d": 0.11, "Te 5s": 0.002, "Te 5p": 0.11, "Se 4p": 0.023}}, "structure": {"cell": {"a": 5.498, "b": 5.521, "c": 12.603}, "sites": [["Fe", "8e", 0.2334, 0.2309, 0], ["Te", "2a", 0, 0, 0.1545], ["Te", "2a", 0, 0, 0.6295], ["Te", "2b", 0, 0.5, 0.8635], ["Se", "2b", 0, 0.5, 0.3841]], "relaxed_in": "r²SCAN+rVV10", "starting_structure": "a calculated one from the Materials Project"}, "ground_state": {"method": "r²SCAN+rVV10", "program": "our DFT code", "energy_above_hull_meV_per_atom": 0, "magnetic_order": "antiferromagnetic"}, "notes_on_the_results": {"notes": ["Within 1.5 eV of the Fermi level the density of states, per eV and atom and averaged over about 0.1 eV, is highest (1.56) at +0.95 eV. Within 1.5 eV of the Fermi level it is lowest (0.094) at +0.05 eV.", "The remaining notes are on the crystal's structure and ground state.", "The crystal's relaxation began in space group I4mm with 8 atoms in the primitive cell, and didn't keep that symmetry."]}, "run_times": {"this_property": ["Our DFT code, r²SCAN+rVV10 single point with density of states (16 atoms, 180 k-points, 900-point k-mesh for the density of states, spin-polarised): 8.9 min on 16 vCPUs (Intel Xeon)."]}}